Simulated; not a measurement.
{"film": "amorphous InGaZnO₄ (cooled at 3 K/ps)", "defect": "one added Cl", "series": "Added Cl atoms in amorphous InGaZnO₄ (cooled at 3 K/ps), from site to site", "method": "Plane-wave PAW DFT in our DFT code, at the one k-point (¼, ¼, ¼) and at the film's own fixed lattice. r²SCAN found the structures, with the middle of a smooth cutoff at 330 eV in the searches and then at 540 eV. HSE06, DD-PBE0 and HISS are single points at those structures, at 510 eV. DD-PBE0 has 1/ε∞ = 0.275 of exact exchange, by the film's calculated ε∞, and HISS is a double range-separated hybrid. An even number of electrons was relaxed without spin, and then tested for a lower magnetic state in r²SCAN, but not in the hybrids. \"HSE06, relaxed\" is no single point, but has each structure converged again in HSE06. At each charge DFT relaxed starting structures about the site. Where a first round of those gave a form of the wanted sort, with an even number of electrons, a learned potential proposed more. The lowest form of that sort was taken, which needn't be the lowest in the cell. Where hops were searched, it then settled, step by step, into any lower minimum that it reaches with its charge kept, either over less than 0.2 eV or, if that minimum is no hop away, by a way no higher than its lowest hop. The film wasn't annealed about it. Only the ion Cl⁻ was searched, between the film's atoms or in the place of an O that it pushes out. The first starts lay within about 3.5 Å of the chosen O, and were followed wherever they relaxed to. A formation energy has the Fermi level at the same method's conduction edge, counts Cl from ½Cl₂ at rest, and has Kumagai and Oba's correction for a charge's images. The edges are from a 2×2×2 mesh through Γ. Electrons that spread over more than a quarter of the atoms are the band's, and give no value. Atoms' charges and spins, lengths and harmonic wavenumbers are r²SCAN's, the last with all but the defect's own atoms held. A free energy adds the ideal gases, those atoms' modes and an O₂'s spin states, less the chosen O's three modes for each O of the film that those atoms include or replace, and no other change in the film's vibrations or edges. To see whether the glass itself had relaxed, each of r²SCAN's forms was undone and relaxed, which can miss a gain. A form one hop away wasn't, and may include one. It's the end of a hop that was recorded, and others may end lower. In, Ga and Zn count as bonded to O, F or N within 2.65, 2.35 and 2.5 Å, and to Cl within 0.35 more. Two anions are bonded within 2.1 Å, or 2.3 with Cl. A metal's count of O leaves out an added O₂. Its bond to O is broken or made if it passes that length by 0.15 Å on both sides. Coordinates are in Å from the middle of the defect's anions, or from the O that has most of a lone hole, as are a form's distances to the chosen site and to other forms. The film's change leaves out any atom that is added or taken out, with its bonds.", "film's_making": "The film is modelled by 8 cubic, periodic and stoichiometric cells of 168 atoms, with no surface and no hydrogen of their own. A learned potential cooled each from a melt, at 3 K/ps from 1,900 to 700 K, at no pressure. r²SCAN relaxed the cells to zero pressure, though a cube keeps a shear stress of about 1 GPa, and aged them: it put a vacancy (neutral, and +2) or a proton at each O, or a hydride beside each metal atom, relaxed, undid that and relaxed again, and kept any form that was over 0.04 eV lower with no O–O or metal–metal bond. A wider search can still find lower ones. A sputtered or ALD film isn't made so, and its structure may differ.", "known_errors": "At 30 sites of ten such defects in three compositions, r²SCAN's search was repeated with up to twice the starts and other random shakes. Of their 55 forms, 51 kept their energy within 0.05 eV. The other four differed by 0.3 to 0.5 eV (20 to 35% of r²SCAN's mean gap), two each way, so a search can miss a lower form. In cells four times as large, relaxed again in r²SCAN at the lower cutoff and with no new search, 55 formation energies moved by 0.13 eV, and 39 levels by 0.12 (root mean squares; both about 9% of that gap). Those of charged added O, of two holes and of two trapped electrons moved by up to 0.5. At the same structures, 16 r²SCAN levels differed in VASP by 0.04 eV, and 47 formation energies by 0.08 (root mean squares; 3 and 6% of that gap).", "lab_check": "No energy or level of this defect in an amorphous film was compared with a measurement, so those and their trends with composition are unchecked. In crystals, the enthalpies of making ZnCl₂, GaCl₃ and InCl₃ from their metals' oxides and Cl₂, with O₂ given off, were compared with measured ones, at 298 K and with r²SCAN's harmonic modes. HSE06's were 0.06 eV off for each Cl (a root mean square; 25% of these small enthalpies), within our bar of 0.2 eV, r²SCAN's 28%, DD-PBE0's 24% and HISS's 9%. HSE06's changes between metals were off by 12% of the measured changes, within our bar of 50%. None has dispersion, which would lower these open crystals, so errors may cancel there. HSE06's gap of amorphous InGaZnO₄ is 21% under measured ones, and DD-PBE0's and HISS's are 8 to 9% over.", "cell": {"atoms": "In24 Ga24 Zn24 O96", "side_Å": 12.86, "film's_density_g/cm³": 5.88}, "site": "cell 1, site 100, an O that was chosen at random, apart from its cell's others", "cell's_gap_eV": {"r²SCAN": 1.43, "HSE06": 2.54, "DD-PBE0": 3.48, "HISS": 3.46, "HSE06, relaxed": 2.58}, "calculated_static_permittivity_in_the_correction": 12.8, "charges": [{"charge": "−1", "starting_structures": "54", "it_is": "a chloride ion", "its_anions": [{"atom": "Cl", "its_metals_(and_how_many_O_each_has)": "Zn at 2.33 Å (3 O), Ga at 2.35 Å (4 O)", "Bader_charge_e": -0.64}], "from_the_chosen_site_Å": 6.72, "film's_change": {"furthest_move": "O by 1.00 Å", "move_over_0.5_Å": "4 O", "bonds_broken": "2 Ga–O and 1 Zn–O", "bonds_made": "2 In–O and 1 Ga–O"}, "atoms_within_3.5_Å_xyz": "Cl 0.00 0.00 0.00; Zn -1.19 -0.99 -1.74; Ga -0.98 1.81 1.13; O 0.35 1.29 2.41; Ga 2.67 -0.11 -0.76; O 2.29 -1.60 0.27; O 1.74 0.08 -2.33; O -1.76 2.22 -0.69; O -2.65 -1.23 -0.45; Zn 2.18 1.42 1.80; O -0.17 -2.55 -2.23; O 1.31 2.98 -0.97; O -1.45 -1.63 2.60; Zn 1.23 1.93 -2.58", "its_own_atoms'_wavenumbers_cm⁻¹": [284, 244, 130], "formation_energy_eV": {"r²SCAN": -0.43, "HSE06": -0.3, "DD-PBE0": -0.76, "HISS": -0.9, "HSE06, relaxed": -0.34}, "of_which_the_images'_correction_in_r²SCAN_eV": 0.12, "to_add_for_a_free_energy_eV": {"against": "1 bar of Cl₂", "100 °C": 0.35}}], "note_on_the_runs": "A run of rough relaxations has up to four, with the time of all and the steps of the longest.", "run_times": ["rough r²SCAN relaxations of a search, in our DFT code, 17 runs (168 to 169 atoms): 75 to 1,917 s each on 4 vCPUs (AMD EPYC, Intel Xeon).", "relaxations with a learned potential, and not DFT (169 atoms): 6 s on one shared H100.", "r²SCAN relaxation and single point, in our DFT code, 2 runs (168 to 169 atoms): 240 to 357 s each on 8 vCPUs (AMD EPYC, Intel Xeon).", "single points in HSE06, DD-PBE0, HISS, with the search for lower states, in our DFT code (169 atoms): 62 s on one H100.", "HSE06 relaxation and single point, in our DFT code (169 atoms): 28 s on one H100.", "r²SCAN force constants by finite differences, in our DFT code, 2 runs (168 to 169 atoms): 165 to 189 s each on 8 vCPUs (AMD EPYC).", "the molecule Cl₂ in each method, with its modes, in our DFT code (2 atoms): 314 s on 8 vCPUs (Intel Xeon).", "rough r²SCAN relaxations of a search, in our DFT code (168 atoms): 59 s on 8 vCPUs (AMD EPYC).", "single points in HSE06, DD-PBE0, HISS, with the search for lower states, in our DFT code (168 atoms): 66 s on one H200.", "HSE06 relaxation and single point, in our DFT code (168 atoms): 23 s on one H200.", "single points in r²SCAN, HSE06, DD-PBE0, HISS, with the search for lower states, in our DFT code (168 atoms): 127 s on one H200.", "single points in HSE06, with the search for lower states, in our DFT code (168 atoms): 34 s on one H200."]}